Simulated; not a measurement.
{"subject": "Segregation of Al in place of W to the coincidence interface of tetragonal WSi2(110) with Si-terminated 3C-SiC(111)", "series": ["Guests in place of W at the coincidence interface of tetragonal WSi2(110) with Si-terminated 3C-SiC(111), in which the guest changes", "Al in place of W at the interfaces of WSi2 (C11b), in which the other material or the faces that meet changes"], "method": "Plane-wave PAW r²SCAN, at a cutoff of 390 eV, with no spin–orbit coupling, zero-point energy or entropy. The periodic cell has 144 sites and one guest for every 0.71 nm² of the interface, 9.0 Å from its images. Its size is fixed, and its second interface, whose atoms are held, is 13.6 Å away across the WSi2. The learned potential PET-MAD proposed forms at the interface from 39 starts. r²SCAN relaxed 6 of those forms, mostly the likeliest to be lowest. The perfect crystal, in a cell of 81 sites, was searched likewise. Throughout, the perfect crystal included, the guest replaces one W atom. It may prefer another sort of site, which isn't compared here. A guest beside a vacancy wasn't tried, and a large one may lie lower there. Nor was it tried on the sites of the SiC or inside that, where it may lie lower. Relaxations ran to 0.015 eV/Å, looser than the program's default, on 6 k-points with a Gaussian smearing of 0.25 eV. Each energy is a single point on 35 k-points, at a smearing of 0.15 eV, with a search for lower electronic states, extrapolated to no smearing. In those the program solves a few k-points and interpolates to the rest, which isn't its default, and the search's trials take a coarser mesh. The other cells' meshes are about as dense. The other methods are such single points on r²SCAN's lowest structures, scaled to their own volume of WSi2: PBEsol (390 eV, lengths × 0.9988) and RPBE (390 eV, lengths × 1.011). Neighbours are an element's atoms up to 1.25 times as far as its nearest. A segregation energy is a form's energy less that of the guest's lowest form in the perfect crystal, so a negative one means that the interface binds it. The perfect crystal's lowest form was also relaxed in r²SCAN in a cell of 432 sites. That changes its lowest energy by -0.24 eV in r²SCAN, -0.17 eV in PBEsol and -0.18 eV in RPBE, and the segregation energies count from there. Whether the guest would dissolve or precipitate isn't tested.", "known_errors": "In our tests on 6 cases at interfaces, twice the area moved the lowest segregation energy by 0.04 eV on average (8% of the mean size, and at most 0.11 eV), and the change in the work of separation by 0.07 eV on average (8% of the mean size, and at most 0.18 eV). Harder searches on other potentials found a form over 0.05 eV lower, in the bulk or at the interface, in none of 20 random cases, and on the faces in 4 of 20. None of those tests had a compound wire or SiO2. In MoSi2 and WSi2 a defect's energy can converge slowly with the cell's size. So a weak binding's sign may differ at a lower coverage. ", "lab_check": "Too few measurements could be compared to pass or fail our segregation energies at interfaces. Against the only one, a loosely measured enthalpy at Al's interface with Al₂O₃, r²SCAN bound the guest too weakly, by 57% of the measured size.", "clean_interface": {"method": "r²SCAN", "surface_cells_of_wire_and_partner": [4, 9], "angle_between_their_shortest_lattice_vectors_deg": 0.2, "wire_strain_percent": 0, "partner_principal_strains_percent": [-1.7, -2.5], "wire_thickness_A": 13.6, "partner_thickness_A": 10.5, "wire_atoms_in_a_full_layer": 12, "wire_atoms_added_at_the_interface": 0, "wires_outer_layers": [{"atoms": 12, "spacing_from_the_partners_first_layer_A": 2.44}], "pairs_across_the_interface": {"Si-C": {"shortest_A": 3.12}, "Si-Si": {"shortest_A": 2.34, "within_2.66_A": {"pairs_per_nm2": 2.8, "mean_A": 2.35}}, "W-C": {"shortest_A": 3.35}, "W-Si": {"shortest_A": 2.52, "within_3.28_A": {"pairs_per_nm2": 9.9, "mean_A": 2.79}}}, "work_of_separation_J_m2": 3.45, "work_of_parting_one_layer_within_the_wire_J_m2": 3.96, "found_by": "learned potentials' searches over translations and the number of the wire's formula units, with the lowest forms relaxed in r²SCAN. The orientation and termination were chosen, and the interface was kept sharp."}, "in_the_perfect_crystal": [{"form": "in place of W", "r²SCAN": {"site_without_the_guest": {"neighbours": "10 Si at a mean 2.61 Å and 4 W at a mean 3.21 Å", "Voronoi_volume_A3": 13.4}, "guest_to_neighbours_A": {"Si": [2.61, 2.61, 2.66, 2.66, 2.66, 2.66, 2.66, 2.66, 2.66, 2.66], "W": [3.21, 3.21, 3.22, 3.22]}, "guest_Voronoi_volume_A3": 13.9, "largest_move_of_the_host_A": 0.06, "guest_Bader_charge_e": 2.17}}], "at_the_interface": [{"form": "in place of W, 1.3 Å from the plane", "such_places_per_nm2": 1.41, "r²SCAN": {"site_without_the_guest": {"neighbours": "10 Si at a mean 2.65 Å, 2 W at a mean 3.21 Å and 3 C at a mean 3.72 Å", "Voronoi_volume_A3": 14.0}, "guest_to_neighbours_A": {"Si": [2.59, 2.6, 2.62, 2.66, 2.68, 2.68, 2.74, 2.74, 2.98, 2.98], "W": [3.13, 3.13], "C": [3.25, 3.98, 3.98]}, "guest_Voronoi_volume_A3": 15.1, "largest_move_of_the_host_A": 0.14, "guest_Bader_charge_e": 1.78, "segregation_energy_eV": -2.01}}, {"form": "in place of W, 1.2 Å from the plane (the roomiest site)", "such_places_per_nm2": 2.82, "r²SCAN": {"site_without_the_guest": {"neighbours": "10 Si at a mean 2.65 Å, 2 W at a mean 3.21 Å and 3 C at a mean 3.72 Å", "Voronoi_volume_A3": 14.1}, "guest_to_neighbours_A": {"Si": [2.58, 2.59, 2.68, 2.69, 2.7, 2.71, 2.73, 2.81, 3.02, 3.04], "W": [3.09, 3.11], "C": [3.16]}, "guest_Voronoi_volume_A3": 15.4, "largest_move_of_the_host_A": 0.34, "guest_Bader_charge_e": 1.65, "segregation_energy_eV": -1.95}}, {"form": "in place of W, 3.5 Å from the plane", "such_places_per_nm2": 1.41, "r²SCAN": {"site_without_the_guest": {"neighbours": "10 Si at a mean 2.62 Å and 4 W at a mean 3.21 Å", "Voronoi_volume_A3": 13.6}, "guest_to_neighbours_A": {"Si": [2.62, 2.63, 2.65, 2.65, 2.67, 2.67, 2.67, 2.72, 2.75, 2.78], "W": [3.05, 3.05, 3.3, 3.3]}, "guest_Voronoi_volume_A3": 14.3, "largest_move_of_the_host_A": 0.17, "guest_Bader_charge_e": 2.07, "segregation_energy_eV": -1.31}}, {"form": "in place of W, 3.5 Å from the plane", "such_places_per_nm2": 1.41, "r²SCAN": {"site_without_the_guest": {"neighbours": "10 Si at a mean 2.63 Å and 4 W at a mean 3.21 Å", "Voronoi_volume_A3": 13.6}, "guest_to_neighbours_A": {"Si": [2.6, 2.64, 2.65, 2.65, 2.65, 2.68, 2.68, 2.74, 2.77, 2.81], "W": [3.09, 3.09, 3.28, 3.28]}, "guest_Voronoi_volume_A3": 14.4, "largest_move_of_the_host_A": 0.15, "guest_Bader_charge_e": 2.05, "segregation_energy_eV": -1.3}}, {"form": "in place of W, 3.5 Å from the plane", "such_places_per_nm2": 2.82, "r²SCAN": {"site_without_the_guest": {"neighbours": "10 Si at a mean 2.61 Å and 4 W at a mean 3.17 Å", "Voronoi_volume_A3": 13.3}, "guest_to_neighbours_A": {"Si": [2.64, 2.64, 2.65, 2.66, 2.66, 2.66, 2.67, 2.68, 2.7, 2.7], "W": [2.96, 3.1, 3.24, 3.25]}, "guest_Voronoi_volume_A3": 14.0, "largest_move_of_the_host_A": 0.12, "guest_Bader_charge_e": 2.1, "segregation_energy_eV": -1.11}}, {"form": "in place of W, 1.4 Å from the plane (the tightest site)", "such_places_per_nm2": 1.41, "r²SCAN": {"site_without_the_guest": {"neighbours": "9 Si at a mean 2.57 Å and 2 W at a mean 3.11 Å", "Voronoi_volume_A3": 13.3}, "guest_to_neighbours_A": {"Si": [2.54, 2.58, 2.59, 2.65, 2.65, 2.66, 2.67, 2.85, 2.85], "W": [3.09, 3.1]}, "guest_Voronoi_volume_A3": 15.0, "largest_move_of_the_host_A": 0.26, "guest_Bader_charge_e": 1.87, "segregation_energy_eV": -0.98}}], "lowest_form": {"segregation_energy_eV": {"r²SCAN": -2.01, "PBEsol": -1.84, "RPBE": -1.73}, "agreement": "The methods agree on the sign. In r²SCAN, PBEsol and RPBE the interface binds the guest. They span 0.28 eV, or 14% of the largest."}, "cohesion": {"method": "The cell is parted between its two materials by 13 Å of vacuum, with a dipole correction, and relaxed. The change in the work of separation is the guest's energy on the faces less that in its lowest form at the interface (Rice and Wang's measure), so a positive one strengthens it and a negative one embrittles it. This is ideal brittle parting, with no plasticity, and it matters only as far as the guest gathers there. r²SCAN relaxed 2 of the potential's forms on the faces. The two materials stay joined at the cell's second interface.", "lab_check": "This sort missed its lab check, of the sign of a guest's effect on adhesion. With the guest in the lowest form that counted on either face, r²SCAN (in some cases r²SCAN+rVV10) had the right sign in 12 of 13 cases where it lowers a measured adhesion, and in 6 of 11 where it raises one (3 of 11 before we found values on oxides' faces unsound, and stopped counting them). With the guest kept on the wire's face those were 9 of 13 and 9 of 11. Most of the measurements are loose, and a bare face can be far more reactive than a real one.", "doubts": ["Some of these results are doubtful; see the notes after them."], "with_the_guest_on_the_face_of_the_wire": {"form": "in place of W, in the outermost plane of the face of WSi2", "r²SCAN": {"site_without_the_guest": {"neighbours": "8 Si at a mean 2.59 Å and 2 W at a mean 3.15 Å"}, "guest_to_neighbours_A": {"Si": [2.59, 2.59, 2.69, 2.69, 2.73, 2.73, 2.73, 2.73], "W": [3.11, 3.11]}, "largest_move_of_the_host_A": 0.14, "guest_Bader_charge_e": 1.53, "change_in_work_function_eV": 0.09, "segregation_energy_eV": -3.39}, "change_in_work_of_separation_eV_per_guest": {"r²SCAN": -1.38, "PBEsol": -1.45, "RPBE": -1.34}, "at_this_coverage": {"r²SCAN": {"J_m2": -0.31, "percent_of_the_clean_work": -9.0}}, "agreement": "The methods agree on the sign. In r²SCAN, PBEsol and RPBE it lowers the work of this parting, which isn't the easiest. They span 0.11 eV, or 8% of the largest."}, "with_the_guest_on_the_face_of_the_other_material": {"form": "1.7 Å beyond the outermost plane of the face of SiC, with one W site left empty on the other face", "r²SCAN": {"site_without_the_guest": {"neighbours": "8 Si at a mean 2.59 Å and 2 W at a mean 3.15 Å"}, "guest_to_neighbours_A": {"Si": [2.43, 2.43, 2.43], "C": [2.43]}, "largest_move_of_the_host_A": 0.09, "guest_Bader_charge_e": 1.31, "change_in_work_function_eV": -0.53, "segregation_energy_eV": -3.53}, "change_in_work_of_separation_eV_per_guest": {"r²SCAN": -1.51, "PBEsol": -1.82, "RPBE": -1.69}, "at_this_coverage": {"r²SCAN": {"J_m2": -0.34, "percent_of_the_clean_work": -9.9}}, "agreement": "The methods agree on the sign. In r²SCAN, PBEsol and RPBE it lowers the work of separation of the interface. They span 0.31 eV, or 17% of the largest."}, "notes_on_the_results": {"doubts": ["In r²SCAN, PBEsol and RPBE, on the faces, the cell without the guest is magnetic, and the guest can change its moments."]}}, "structure": {"about": "The lowest form at the interface, relaxed in r²SCAN, in Å, from the guest outwards. The interface is normal to z.", "cell": [[9.029, 0.0, 0.0], [4.459, 7.851, 0.0], [-0.456, -0.265, 24.148]], "atoms": "Al 0.00 0.00 0.00; Si -1.13 -0.66 -2.24; Si 1.12 0.65 -2.26; Si 2.25 1.31 0.28; Si -2.28 -1.33 0.26; Si 0.10 -2.67 0.13; Si -2.28 1.41 0.13; Si 2.35 -1.40 0.04; Si -0.05 2.74 0.04; Si 0.72 -1.38 2.54; Si -0.84 1.31 2.54; W 1.12 -1.94 -2.19; W -1.13 1.93 -2.19; C 0.67 0.39 3.15; Si 2.20 1.28 2.64; Si -2.28 -1.33 2.61; C -0.78 -2.23 3.20; C -2.32 0.42 3.20; Si -3.40 0.65 -2.15; Si -1.12 -3.27 -2.15; Si 3.39 -0.65 -2.17; Si 1.11 3.27 -2.17; W 3.33 1.94 -2.16; W -3.34 -1.94 -2.18; C 2.27 -2.20 3.14; C -0.79 3.06 3.14; W -0.01 0.00 -4.47; W -2.24 -3.91 0.09; W -4.51 -0.01 0.09; C 3.69 0.42 3.30; C 2.19 3.00 3.30; Si 0.69 0.40 5.09; Si 2.25 -1.32 -4.47; Si -0.03 2.61 -4.47; Si -2.27 -1.32 -4.47; Si 0.01 -2.62 -4.47; Si -2.27 1.30 -4.47; Si 2.25 1.31 -4.48; Si 4.48 2.61 0.05; Si -4.50 -2.62 0.06; C -3.78 -2.20 3.23; Si -0.78 -2.22 5.09; Si -2.31 0.42 5.09; C -0.81 -0.47 5.71; Si 5.15 1.21 2.50; Si 3.60 3.89 2.50; Si 2.25 -2.20 5.05; Si -0.80 3.04 5.05; Si -3.69 -3.93 2.54; Si -5.24 -1.26 2.54; C 2.21 -0.47 5.73; C 0.68 2.15 5.73; W 4.50 0.00 -4.45; W 2.22 3.92 -4.45; Si 3.71 0.42 5.15; Si 2.20 3.02 5.15; C 0.74 -3.09 5.67; C -2.32 2.17 5.67; Si -3.78 -2.20 5.11; C 5.18 3.01 3.07; Si 4.47 2.60 -4.46; Si 5.59 3.25 -2.23; Si -4.49 -2.61 -4.46; Si -5.60 -3.26 -2.23; Si 1.10 0.64 -6.75; Si -1.12 -0.65 -6.75; C -2.28 -3.07 5.76; C -3.80 -0.47 5.76; W 1.13 -1.98 -6.72; W -1.16 1.96 -6.72; C 3.72 2.17 5.74; Si 3.38 -0.66 -6.74; Si 1.10 3.27 -6.74; Si -3.42 0.64 -6.74; Si -1.13 -3.29 -6.74; Si -0.80 -0.47 7.60; W -3.39 -1.97 -6.69; W 3.36 1.95 -6.72; W 6.75 3.93 -0.12; Si 5.19 3.02 5.00; Si 2.22 -0.46 7.61; Si 0.70 2.16 7.61; Si -6.78 -3.94 2.41; Si 0.74 -3.08 7.57; Si -2.32 2.16 7.57; C -0.82 1.28 8.19; C 0.71 -1.34 8.19; C -5.28 -3.08 5.73; Si -2.29 -3.07 7.65; Si -3.80 -0.47 7.65; C 2.22 1.30 8.23; C -2.28 -1.33 8.31; Si 3.72 2.17 7.61; W -0.02 -0.01 -8.95; W 6.73 3.92 -4.44; C -0.77 -3.94 8.24; C -3.81 1.28 8.24; Si -2.27 -1.32 -8.96; Si 5.61 3.26 -6.75; Si -0.05 2.58 -9.02; Si 2.22 -1.32 -9.02; Si -5.66 -3.29 -6.74; Si -2.29 1.31 -9.04; Si 0.01 -2.64 -9.04; Si 2.24 1.30 -9.07; Si -5.28 -3.07 7.64; C -3.78 -3.97 8.30; C -5.32 -1.33 8.30; W 4.49 -0.01 -8.96; W 2.21 3.91 -8.96; Si 0.72 -1.33 10.06; Si -0.80 1.29 10.06; Si -4.52 -2.63 -8.96; Si 4.46 2.60 -9.08; Si 2.24 1.31 10.12; Si -2.28 -1.33 10.23; C 0.72 0.42 10.61; Si -3.78 1.29 10.11; Si -0.75 -3.93 10.11; C -0.72 -2.20 10.81; C -2.27 0.46 10.81; C 2.16 -2.22 10.80; C -0.86 2.98 10.80; Si -1.12 -0.65 -11.17; C -6.79 -3.95 8.23; C 3.74 0.46 10.86; C 2.24 3.03 10.86; W 1.11 -1.97 -11.28; W -1.16 1.93 -11.28; Si -3.78 -3.95 10.24; Si -5.30 -1.34 10.24; C -3.79 -2.21 10.82; Si 1.05 3.25 -11.22; Si 3.34 -0.69 -11.22; Si 1.12 0.65 -11.67; W -3.39 -1.97 -11.10; Si -3.44 0.60 -11.32; Si -1.17 -3.29 -11.32; W 6.72 3.91 -8.97; W 3.35 1.95 -11.24; C 5.20 3.02 10.67; Si -6.79 -3.95 10.11; Si -5.64 -3.28 -11.21; Si 5.61 3.26 -11.59"}, "run_times": ["relaxations with the learned potential PET-MAD, which propose the guest's sites, 3 runs (81 to 144 atoms): 50 to 208 s each on 16 vCPUs (AMD EPYC, Intel Xeon).", "r²SCAN relaxation, 15 runs (81 to 144 atoms): 34 to 1,009 s each on 8 vCPUs (AMD EPYC, Intel Xeon).", "r²SCAN single point, with a search for lower electronic states, in the DFT code, 4 runs (81 atoms): 164 to 511 s each on 8 vCPUs (AMD EPYC, Intel Xeon).", "PBEsol stresses of the perfect crystal, for its lattice, in the DFT code (3 atoms): 22 s on 16 vCPUs (AMD EPYC).", "PBEsol single point, with a search for lower electronic states, in the DFT code, 4 runs (81 atoms): 87 to 205 s each on 8 vCPUs (AMD EPYC).", "RPBE stresses of the perfect crystal, for its lattice, in the DFT code (3 atoms): 25 s on 16 vCPUs (AMD EPYC).", "RPBE single point, with a search for lower electronic states, in the DFT code, 4 runs (81 atoms): 98 to 146 s each on 8 vCPUs (AMD EPYC, Intel Xeon).", "r²SCAN single point, with a search for lower electronic states, in the DFT code, 9 runs (144 atoms): 228 to 1,299 s each on 16 vCPUs (AMD EPYC, AMD EPYC 9755, Intel Xeon).", "PBEsol single point, with a search for lower electronic states, in the DFT code, 3 runs (144 atoms): 171 to 1,848 s each on 16 vCPUs (Intel Xeon).", "PBEsol single point, with a search for lower electronic states, in the DFT code, 2 runs (144 atoms): 21 to 45 s each on one H200.", "RPBE single point, with a search for lower electronic states, in the DFT code, 3 runs (144 atoms): 348 to 693 s each on 16 vCPUs (AMD EPYC, Intel Xeon).", "RPBE single point, with a search for lower electronic states, in the DFT code, 2 runs (144 atoms): 16 to 47 s each on one H200.", "r²SCAN single point, with a search for lower electronic states, in the DFT code (144 atoms): 60 s on one H200.", "r²SCAN relaxation (432 atoms): 15 s on one H100.", "r²SCAN single point, with a search for lower electronic states, in the DFT code, 2 runs (432 atoms): 51 s each on one H100.", "PBEsol single point, with a search for lower electronic states, in the DFT code, 2 runs (432 atoms): 29 s each on one H100.", "RPBE single point, with a search for lower electronic states, in the DFT code, 2 runs (432 atoms): 29 to 31 s each on one H100."]}